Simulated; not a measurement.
{"formula": "C7H8CuIN2O2", "space_group": "P-1", "property": "spin–orbit splittings at the band edges", "method": {"name": "r²SCAN with spin–orbit coupling", "program": "dft", "known_error": "In our tests on 11 semiconductors with no atom heavier than tellurium, r²SCAN's split-off energies were typically 5% under the measured ones (in Carrier and Wei, arXiv:cond-mat/0403409), while its gaps are usually too narrow, and its spin splittings have had only one test against measurement (Sakano et al., arXiv:1205.3005)."}, "notes": ["The bands, and so the gap, were made self-consistent with spin–orbit coupling, with no atom moved.", "The crystal has an inversion, which with time reversal keeps every level twofold, so no band's spins are split.", "Coordinates of k are in the reciprocal axes of the conventional cell.", "The remaining notes are on the crystal's structure and ground state.", "r²SCAN binds monovalent Cu in halides too weakly against divalent Cu and the metal, by 0.3 to 0.5 eV for each Cu atom in our tests against measurement. So it makes the real CuCl, CuBr and CuI unstable, and halides with less Cu too stable.", "r²SCAN+rVV10 puts Cu's and Ag's filled d levels too high, so such a compound's gap is typically 0.6 to 1.1 eV too narrow, and can close."], "structure": {"cell": {"a": 4.166, "b": 9.644, "c": 11.223, "alpha": 83.01, "beta": 89.3, "gamma": 84.39}, "sites": [["N", "2i", 0.1064, 0.1989, 0.2207], ["N", "2i", 0.2546, 0.7145, 0.6397], ["H", "2i", -0.0125, 0.9208, 0.1195], ["H", "2i", 0.0716, 0.5673, 0.917], ["H", "2i", 0.1968, 0.1244, 0.2863], ["H", "2i", 0.1484, 0.8517, -0.0131], ["H", "2i", 0.2494, 0.2226, 0.149], ["H", "2i", 0.2655, 0.5906, 0.3433], ["H", "2i", 0.3997, 0.9342, 0.0797], ["H", "2i", 0.4178, 0.37, 0.4769], ["Cu", "2i", 0.1771, 0.8875, 0.5237], ["C", "2i", 0.1111, 0.6975, 0.7486], ["C", "2i", 0.19, 0.5769, 0.8304], ["C", "2i", 0.1979, 0.8703, 0.0784], ["C", "2i", 0.4124, 0.4727, 0.7984], ["C", "2i", 0.4419, 0.5111, 0.3151], ["C", "2i", 0.4867, 0.3449, 0.8849], ["C", "2i", 0.4721, 0.6107, 0.6107], ["O", "2i", 0.2722, 0.7398, 0.1529], ["O", "2i", 0.3444, 0.3194, 0.9792], ["I", "2i", 0.2959, 0.112, 0.6258]], "relaxed_in": "r²SCAN+rVV10", "starting_structure": "a measured one from the Crystallography Open Database"}, "values": {"r²SCAN_gap_without_the_coupling_eV": 1.38, "r²SCAN_gap_with_the_coupling_eV": 1.32, "valence_top_at": "Γ", "conduction_bottom_at": "near k = (0.08, 0.46, −0.21)", "valence_spin_splitting_meV": 0, "valence_spin_splitting_coefficient_α_eV_Å": 0, "conduction_spin_splitting_meV": 0, "conduction_spin_splitting_coefficient_α_eV_Å": 0}, "ground_state": {"method": "r²SCAN+rVV10", "program": "dft", "energy_above_hull_meV_per_atom": 199, "magnetic_order": "none"}, "notes_on_the_results": {"notes": ["Without the coupling, neither edge is a threefold level that lies clear of the other bands, so no split-off energy is given.", "The remaining notes are on the crystal's structure and ground state.", "Its volume ends 7% smaller than in the measured structure from which it began. The calculation leaves out thermal and zero-point expansion."]}, "run_times": {"this_property": ["r²SCAN single point, 2 runs (42 atoms): 9 s (20 k-points) and 21 s (96 k-points) on 16 vCPUs (AMD EPYC).", "r²SCAN single point with band energies, 2 runs (42 atoms, 20 k-points): 14 s (bands at 38 k-points) and 22 s (bands at 92 k-points) on 16 vCPUs (AMD EPYC).", "r²SCAN+SOC single point with band energies (42 atoms, 20 k-points, with a search for the band edges over many further k-points): 62 s on 16 vCPUs (AMD EPYC).", "Together these used 34 vCPU-minutes."]}}